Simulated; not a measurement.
{"formula": "Cs3LaI6", "space_group": "P4_2/m", "property": "refractive index and optical absorption", "method": {"name": "r²SCAN+rVV10 by independent particles, moved to HSE06's gap, without excitons, local fields, phonons or spin–orbit coupling", "program": "dft", "known_error": "In our tests on 54 crystals with direct gaps over 1.2 eV, it missed the refractive index measured below the gap by 3% on average, while Abbe numbers were about a quarter too high, and absorption near the edge was often only half the measured."}, "notes": ["If p, d or f levels of I form a band edge, spin–orbit coupling mixes them, which can brighten a weak or forbidden transition, though not one that parity forbids. r²SCAN+rVV10 misplaces the f levels of La, so the transitions from or to them are unreliable.", "The onsets rest on HSE06's gap, which is too narrow in such halides, and leave out excitons, which lower a real edge and so take back part of that error. In our tests on five, that gap lay from 1.5 eV under the measured edge of absorption to 0.3 above it.", "Coordinates of k are in the reciprocal axes of the conventional cell.", "The remaining notes are on the crystal's structure and ground state.", "The gap of a halide in r²SCAN+rVV10 is typically 25 to 35% too narrow, by our tests.", "With spin–orbit coupling a gap in r²SCAN+rVV10 is usually too narrow, so it needn't be nearer the real one than the gap without."], "caution": "Some of these results are doubtful; see the notes after them.", "values": {"refractive_index_at_long_wavelengths": 1.9, "electronic_permittivity": 3.6, "refractive_index_at_589_nm": 1.96, "refractive_index_at_589_nm_by_polarisation": {"across c": 1.96, "along c": 1.95}, "birefringence_at_long_wavelengths": 0.012, "birefringence_at_589_nm": 0.013, "abbe_number": 20, "onset_of_direct_absorption_at_1_per_μm_eV": 4.3, "onset_above_band_gap_eV": 0.06, "onset_of_direct_absorption_at_10_per_μm_eV": 4.36, "direct_absorption_at_589_nm_per_μm": 0, "efficiency_of_an_ideal_solar_cell_0.5_μm_thick_by_direct_absorption_percent": 0.0}, "structure": {"cell": {"a": 10.542, "c": 8.645}, "sites": [["Cs", "2a", 0, 0, 0], ["Cs", "4j", 0.4062, 0.2314, 0], ["La", "2c", 0, 0.5, 0], ["I", "4j", 0.2891, 0.5748, 0], ["I", "8k", 0.0675, 0.2965, 0.2557]], "relaxed_in": "r²SCAN+rVV10", "starting_structure": "a calculated one from the Materials Project"}, "ground_state": {"method": "r²SCAN+rVV10", "program": "dft", "energy_above_hull_meV_per_atom": 0, "magnetic_order": "none"}, "notes_on_the_results": {"notes": ["Every transition is moved up by 0.54 eV, which makes the least direct gap 4.27 eV, as in HSE06. The band gap in HSE06 is 4.23 eV, and without phonons nothing is absorbed between the two.", "The transition across r²SCAN+rVV10's least direct gap, at a point near k = (0.44, 0.22, 0.44), is weak: its Kane energy 2|p|²/m is 0.15 eV, as a mean over polarisations (0.17 across c and 0.11 along c). Several states lie at each end, and the Kane energy is summed over those at one end. The first transition at that point whose mean Kane energy is 1 eV or more lies 0.56 eV higher. But absorption is strong just above that gap, so the transition across the least direct gap doesn't describe the edge.", "Up to 11 eV, the mean ε₂, smoothed by 0.1 eV, has peaks of 4.0 at 4.8 eV and 6.2 at 7.2 eV.", "Spin–orbit coupling, which is left out, narrows the least direct gap by 0.33 eV, and may move the onsets by as much.", "The remaining notes are on the crystal's structure and ground state.", "The ground state's band edges weren't searched for again with spin–orbit coupling, so its gap with that may be too wide."]}, "run_times": {"this_property": ["HSE06 single point with band energies (20 atoms, 8 k-points, bands at 3 k-points): 48 s on 32 vCPUs (Intel Xeon).", "r²SCAN+rVV10 single point with independent-particle optics (20 atoms, 16 k-points, 320 bands, k·p interpolation between the k-points): 3.2 min on 4 vCPUs (AMD EPYC).", "r²SCAN+rVV10 single point with independent-particle optics (20 atoms, 16 k-points, 1 k-point for the optics, 93 empty bands): 96 s on 4 vCPUs (AMD EPYC).", "Together these used 45 vCPU-minutes."]}}